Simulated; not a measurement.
{"material": "amorphous Zr₀.₇P₀.₃O₁.₈₄N₀.₂ on 4H-SiC", "family": "amorphous insulators on GaN and silicon carbide", "design": {"channel": "4H-SiC", "host": "Zr", "guest": "P", "share": 0.3, "nitrogen": 0.1}, "what": "one periodic stack of amorphous Zr₀.₇P₀.₃O₁.₈₄N₀.₂ and 4H-SiC(0001), with two interfaces", "formula": "Zr23C120H24N8O71P10Si120", "method": "Quenched from the melt with the learned potential PET-MAD, and partly relaxed in r²SCAN with the channel's inner planes held. The barriers use this stack's line-up, HSE06 edges for the channel, and dielectric-dependent PBE0 edges for the vibrating glass. The channel is two mirrored halves, whose backs are capped with hydrogen and face each other across a gap.", "check_against_measurements": {"summary": "Barriers for holes were compared with 18 photoemission values from three groups, mostly of simple oxides on GaN. A change of insulator within one group's values was 0.63 eV off, against 1.03 eV for predicting no change, but among the metal oxides alone it was hardly better than predicting no change. Barriers for electrons failed the same check (1.6 eV off, no better than no change), and oxynitrides, the interface's own dipole and the other properties are unchecked.", "properties": {"barrier for holes": {"bar": "missed, with an error in a change of 0.63 eV, where 0.5 was allowed and predicting no change gives 1.03", "least_change_taken_as_resolved": "0.65 eV"}}, "failed": {"barrier for electrons": "an error in a change of 1.63 eV, against a bar of 0.50 and 1.60 for predicting no change"}}, "known_limit": "Against 12 measured cases on GaN and SiC, ten of this method's conduction edges were within about 0.8 eV, as often high as low. MgO's was about 3 eV too low, and that of an oxide of Al and Ti 1.5 eV too high. So a change in the barrier for electrons between insulators was no better than predicting none.", "caveats": ["By our own rule, a cell is partly crystallised if its cations' strongest Bragg peak is over half a perfect crystal's. Glassy ones have 0.15 to 0.4 of it, and some lie between.", "The hybrid's gaps of these glasses can miss those of real films by about 2 eV either way. Silica's is 9.9 eV against a measured 8.9 (Afanas'ev and Stesmans, 2000), and MgO's barriers on GaN are 2.3 eV for holes and 0.1 for electrons, against a measured 1.2 and 2.8 (Supardan and colleagues, 2019)."], "quench_ps": 13.8, "partly_crystallised": false, "strongest_bragg_peak_of_the_cations": 0.24, "barriers_ev": {"electrons": 1.63, "holes": 1.206}, "r2scan_gap_at_one_k_point_ev": 3.028, "largest_force_left_ev_angstrom": 0.166, "structure_from_learned_potential": {"lattice_angstrom": [[9.228, 5.328, 0.0], [-9.228, 5.328, 0.0], [0.0, 0.0, 45.571]], "sites_fractional": [["Si", 0.9959, 0.4998, 0.6], ["Si", 0.1628, 0.8331, 0.6032], ["Si", 0.9969, 0.9956, 0.6013], ["Si", 0.1639, 0.3295, 0.6006], ["Si", 0.3261, 0.6604, 0.6046], ["Si", 0.3292, 0.1716, 0.6035], ["Si", 0.4994, 0.5003, 0.5995], ["Si", 0.6683, 0.8339, 0.5988], ["Si", 0.4988, 0.0002, 0.6033], ["Si", 0.6665, 0.3328, 0.5994], ["Si", 0.8312, 0.6638, 0.6006], ["Si", 0.8291, 0.1608, 0.6034], ["C", 0.1649, 0.6667, 0.5887], ["C", 0.3323, 0.0028, 0.59], ["C", 0.164, 0.1645, 0.5874], ["C", 0.3303, 0.4983, 0.5878], ["C", 0.4955, 0.8309, 0.5894], ["C", 0.4983, 0.3317, 0.5878], ["C", 0.6664, 0.6663, 0.5863], ["C", 0.8337, 0.0011, 0.5869], ["C", 0.6651, 0.1645, 0.5882], ["C", 0.8309, 0.4986, 0.5858], ["C", 0.9975, 0.8301, 0.5873], ["C", 0.9964, 0.3309, 0.5891], ["Si", 0.1667, 0.6671, 0.5467], ["Si", 0.3332, 0.0009, 0.5472], ["Si", 0.1665, 0.166, 0.5461], ["Si", 0.3325, 0.5001, 0.5462], ["Si", 0.4983, 0.8327, 0.5469], ["Si", 0.4992, 0.3324, 0.546], ["Si", 0.6671, 0.6668, 0.5454], ["Si", 0.8338, 0.0007, 0.5459], ["Si", 0.6663, 0.1658, 0.5464], ["Si", 0.8331, 0.5001, 0.5452], ["Si", 0.9997, 0.8326, 0.5462], ["Si", 0.999, 0.3324, 0.5465], ["C", 0.1667, 0.5, 0.5324], ["C", 0.3333, 0.8333, 0.5324], ["C", 0.1667, 1.0, 0.5324], ["C", 0.3333, 0.3333, 0.5324], ["C", 0.5, 0.6667, 0.5324], ["C", 0.5, 0.1667, 0.5324], ["C", 0.6667, 0.5, 0.5324], ["C", 0.8333, 0.8333, 0.5324], ["C", 0.6667, 1.0, 0.5324], ["C", 0.8333, 0.3333, 0.5324], ["C", 0.0, 0.6667, 0.5324], ["C", 0.0, 0.1667, 0.5324], ["Si", 0.1667, 0.5, 0.4909], ["Si", 0.3333, 0.8333, 0.4909], ["Si", 0.1667, 1.0, 0.4909], ["Si", 0.3333, 0.3333, 0.4909], ["Si", 0.5, 0.6667, 0.4909], ["Si", 0.5, 0.1667, 0.4909], ["Si", 0.6667, 0.5, 0.4909], ["Si", 0.8333, 0.8333, 0.4909], ["Si", 0.6667, 1.0, 0.4909], ["Si", 0.8333, 0.3333, 0.4909], ["Si", 0.0, 0.6667, 0.4909], ["Si", 0.0, 0.1667, 0.4909], ["C", 0.1667, 0.6667, 0.477], ["C", 0.3333, 0.0, 0.477], ["C", 0.1667, 0.1667, 0.477], ["C", 0.3333, 0.5, 0.477], ["C", 0.5, 0.8333, 0.477], ["C", 0.5, 0.3333, 0.477], ["C", 0.6667, 0.6667, 0.477], ["C", 0.8333, 0.0, 0.477], ["C", 0.6667, 0.1667, 0.477], ["C", 0.8333, 0.5, 0.477], ["C", 0.0, 0.8333, 0.477], ["C", 0.0, 0.3333, 0.477], ["Si", 0.1667, 0.6667, 0.4356], ["Si", 0.3333, 0.0, 0.4356], ["Si", 0.1667, 0.1667, 0.4356], ["Si", 0.3333, 0.5, 0.4356], ["Si", 0.5, 0.8333, 0.4356], ["Si", 0.5, 0.3333, 0.4356], ["Si", 0.6667, 0.6667, 0.4356], ["Si", 0.8333, 0.0, 0.4356], ["Si", 0.6667, 0.1667, 0.4356], ["Si", 0.8333, 0.5, 0.4356], ["Si", 0.0, 0.8333, 0.4356], ["Si", 0.0, 0.3333, 0.4356], ["C", 1.0, 0.5, 0.4219], ["C", 0.1667, 0.8333, 0.4219], ["C", 0.0, 0.0, 0.4219], ["C", 0.1667, 0.3333, 0.4219], ["C", 0.3333, 0.6667, 0.4219], ["C", 0.3333, 0.1667, 0.4219], ["C", 0.5, 0.5, 0.4219], ["C", 0.6667, 0.8333, 0.4219], ["C", 0.5, 1.0, 0.4219], ["C", 0.6667, 0.3333, 0.4219], ["C", 0.8333, 0.6667, 0.4219], ["C", 0.8333, 0.1667, 0.4219], ["Si", 1.0, 0.5, 0.3803], ["Si", 0.1667, 0.8333, 0.3803], ["Si", 0.0, 0.0, 0.3803], ["Si", 0.1667, 0.3333, 0.3803], ["Si", 0.3333, 0.6667, 0.3803], ["Si", 0.3333, 0.1667, 0.3803], ["Si", 0.5, 0.5, 0.3803], ["Si", 0.6667, 0.8333, 0.3803], ["Si", 0.5, 1.0, 0.3803], ["Si", 0.6667, 0.3333, 0.3803], ["Si", 0.8333, 0.6667, 0.3803], ["Si", 0.8333, 0.1667, 0.3803], ["C", 0.1667, 0.6667, 0.3665], ["C", 0.3333, 0.0, 0.3665], ["C", 0.1667, 0.1667, 0.3665], ["C", 0.3333, 0.5, 0.3665], ["C", 0.5, 0.8333, 0.3665], ["C", 0.5, 0.3333, 0.3665], ["C", 0.6667, 0.6667, 0.3665], ["C", 0.8333, 0.0, 0.3665], ["C", 0.6667, 0.1667, 0.3665], ["C", 0.8333, 0.5, 0.3665], ["C", 0.0, 0.8333, 0.3665], ["C", 0.0, 0.3333, 0.3665], ["H", 0.1667, 0.6667, 0.343], ["H", 0.3333, 0.0, 0.343], ["H", 0.1667, 0.1667, 0.343], ["H", 0.3333, 0.5, 0.343], ["H", 0.5, 0.8333, 0.343], ["H", 0.5, 0.3333, 0.343], ["H", 0.6667, 0.6667, 0.343], ["H", 0.8333, 0.0, 0.343], ["H", 0.6667, 0.1667, 0.343], ["H", 0.8333, 0.5, 0.343], ["H", 0.0, 0.8333, 0.343], ["H", 0.0, 0.3333, 0.343], ["Si", 0.003, 0.4978, 0.9992], ["Si", 0.1631, 0.8343, 0.9984], ["Si", 0.9975, 0.999, 0.9993], ["Si", 0.1688, 0.3397, 0.0007], ["Si", 0.3365, 0.6737, 0.0006], ["Si", 0.3377, 0.1709, 0.9983], ["Si", 0.5038, 0.5114, 0.9999], ["Si", 0.6697, 0.8442, 0.9996], ["Si", 0.496, 0.9989, 0.0004], ["Si", 0.6783, 0.3357, 0.9993], ["Si", 0.835, 0.6697, 0.9998], ["Si", 0.8282, 0.1651, 0.0025], ["C", 0.1652, 0.6667, 0.0131], ["C", 0.3307, 0.0025, 0.0138], ["C", 0.1692, 0.17, 0.0122], ["C", 0.3338, 0.5034, 0.0148], ["C", 0.5009, 0.8369, 0.0154], ["C", 0.507, 0.3391, 0.0114], ["C", 0.6705, 0.6739, 0.0142], ["C", 0.8369, 0.0051, 0.0149], ["C", 0.6633, 0.1662, 0.0153], ["C", 0.8388, 0.5026, 0.0137], ["C", 0.0001, 0.8358, 0.0144], ["C", 0.9993, 0.3324, 0.0147], ["Si", 0.1658, 0.6665, 0.0546], ["Si", 0.3323, 0.0003, 0.0547], ["Si", 0.1671, 0.1668, 0.0544], ["Si", 0.3336, 0.5009, 0.0554], ["Si", 0.5002, 0.8338, 0.0555], ["Si", 0.5018, 0.3342, 0.0542], ["Si", 0.6674, 0.6683, 0.0549], ["Si", 0.8338, 0.0004, 0.0555], ["Si", 0.6656, 0.1666, 0.0558], ["Si", 0.8343, 0.5003, 0.055], ["Si", 0.0, 0.8338, 0.055], ["Si", 0.0002, 0.3334, 0.0556], ["C", 0.1667, 0.5, 0.0689], ["C", 0.3333, 0.8333, 0.0689], ["C", 0.1667, 1.0, 0.0689], ["C", 0.3333, 0.3333, 0.0689], ["C", 0.5, 0.6667, 0.0689], ["C", 0.5, 0.1667, 0.0689], ["C", 0.6667, 0.5, 0.0689], ["C", 0.8333, 0.8333, 0.0689], ["C", 0.6667, 1.0, 0.0689], ["C", 0.8333, 0.3333, 0.0689], ["C", 0.0, 0.6667, 0.0689], ["C", 0.0, 0.1667, 0.0689], ["Si", 0.1667, 0.5, 0.1105], ["Si", 0.3333, 0.8333, 0.1105], ["Si", 0.1667, 1.0, 0.1105], ["Si", 0.3333, 0.3333, 0.1105], ["Si", 0.5, 0.6667, 0.1105], ["Si", 0.5, 0.1667, 0.1105], ["Si", 0.6667, 0.5, 0.1105], ["Si", 0.8333, 0.8333, 0.1105], ["Si", 0.6667, 1.0, 0.1105], ["Si", 0.8333, 0.3333, 0.1105], ["Si", 0.0, 0.6667, 0.1105], ["Si", 0.0, 0.1667, 0.1105], ["C", 0.1667, 0.6667, 0.1243], ["C", 0.3333, 0.0, 0.1243], ["C", 0.1667, 0.1667, 0.1243], ["C", 0.3333, 0.5, 0.1243], ["C", 0.5, 0.8333, 0.1243], ["C", 0.5, 0.3333, 0.1243], ["C", 0.6667, 0.6667, 0.1243], ["C", 0.8333, 0.0, 0.1243], ["C", 0.6667, 0.1667, 0.1243], ["C", 0.8333, 0.5, 0.1243], ["C", 0.0, 0.8333, 0.1243], ["C", 0.0, 0.3333, 0.1243], ["Si", 0.1667, 0.6667, 0.1658], ["Si", 0.3333, 0.0, 0.1658], ["Si", 0.1667, 0.1667, 0.1658], ["Si", 0.3333, 0.5, 0.1658], ["Si", 0.5, 0.8333, 0.1658], ["Si", 0.5, 0.3333, 0.1658], ["Si", 0.6667, 0.6667, 0.1658], ["Si", 0.8333, 0.0, 0.1658], ["Si", 0.6667, 0.1667, 0.1658], ["Si", 0.8333, 0.5, 0.1658], ["Si", 0.0, 0.8333, 0.1658], ["Si", 0.0, 0.3333, 0.1658], ["C", 1.0, 0.5, 0.1795], ["C", 0.1667, 0.8333, 0.1795], ["C", 0.0, 0.0, 0.1795], ["C", 0.1667, 0.3333, 0.1795], ["C", 0.3333, 0.6667, 0.1795], ["C", 0.3333, 0.1667, 0.1795], ["C", 0.5, 0.5, 0.1795], ["C", 0.6667, 0.8333, 0.1795], ["C", 0.5, 1.0, 0.1795], ["C", 0.6667, 0.3333, 0.1795], ["C", 0.8333, 0.6667, 0.1795], ["C", 0.8333, 0.1667, 0.1795], ["Si", 1.0, 0.5, 0.221], ["Si", 0.1667, 0.8333, 0.221], ["Si", 0.0, 0.0, 0.221], ["Si", 0.1667, 0.3333, 0.221], ["Si", 0.3333, 0.6667, 0.221], ["Si", 0.3333, 0.1667, 0.221], ["Si", 0.5, 0.5, 0.221], ["Si", 0.6667, 0.8333, 0.221], ["Si", 0.5, 1.0, 0.221], ["Si", 0.6667, 0.3333, 0.221], ["Si", 0.8333, 0.6667, 0.221], ["Si", 0.8333, 0.1667, 0.221], ["C", 0.1667, 0.6667, 0.2348], ["C", 0.3333, 0.0, 0.2348], ["C", 0.1667, 0.1667, 0.2348], ["C", 0.3333, 0.5, 0.2348], ["C", 0.5, 0.8333, 0.2348], ["C", 0.5, 0.3333, 0.2348], ["C", 0.6667, 0.6667, 0.2348], ["C", 0.8333, 0.0, 0.2348], ["C", 0.6667, 0.1667, 0.2348], ["C", 0.8333, 0.5, 0.2348], ["C", 0.0, 0.8333, 0.2348], ["C", 0.0, 0.3333, 0.2348], ["H", 0.1667, 0.6667, 0.2583], ["H", 0.3333, 0.0, 0.2583], ["H", 0.1667, 0.1667, 0.2583], ["H", 0.3333, 0.5, 0.2583], ["H", 0.5, 0.8333, 0.2583], ["H", 0.5, 0.3333, 0.2583], ["H", 0.6667, 0.6667, 0.2583], ["H", 0.8333, 0.0, 0.2583], ["H", 0.6667, 0.1667, 0.2583], ["H", 0.8333, 0.5, 0.2583], ["H", 0.0, 0.8333, 0.2583], ["H", 0.0, 0.3333, 0.2583], ["O", 0.3442, 0.6928, 0.9657], ["O", 0.8089, 0.8327, 0.7438], ["Zr", 0.656, 0.0652, 0.8583], ["P", 0.8281, 0.4965, 0.649], ["O", 0.4417, 0.8422, 0.78], ["N", 0.0826, 0.49, 0.756], ["Zr", 0.2881, 0.8915, 0.7709], ["O", 0.3699, 0.6054, 0.7275], ["Zr", 0.9798, 0.8177, 0.9346], ["P", 0.0785, 0.5949, 0.7305], ["P", 0.0814, 0.3881, 0.9399], ["O", 0.4182, 0.7872, 0.9124], ["Zr", 0.0594, 0.9806, 0.8094], ["O", 0.7278, 0.6636, 0.7003], ["O", 0.2982, 0.439, 0.8538], ["N", 0.6745, 0.8798, 0.964], ["O", 0.7533, 0.3132, 0.9248], ["O", 0.9253, 0.5721, 0.8463], ["O", 0.7109, 0.0157, 0.8967], ["O", 0.1273, 0.1724, 0.7936], ["O", 0.9014, 0.5305, 0.7899], ["Zr", 0.8215, 0.0057, 0.9295], ["O", 0.7007, 0.5797, 0.81], ["O", 0.5368, 0.2477, 0.8156], ["P", 0.2446, 0.2732, 0.6597], ["P", 0.0411, 0.5231, 0.7883], ["P", 0.4081, 0.1233, 0.8306], ["O", 0.4306, 0.1065, 0.9187], ["O", 0.5098, 0.7157, 0.8507], ["O", 0.1785, 0.5029, 0.919], ["O", 0.3003, 0.0098, 0.6896], ["N", 0.3237, 0.1937, 0.6422], ["O", 0.4548, 0.0507, 0.7461], ["Zr", 0.3508, 0.6238, 0.7696], ["Zr", 0.6788, 0.9077, 0.7843], ["Zr", 0.6688, 0.9848, 0.6674], ["O", 0.3321, 0.4158, 0.6777], ["O", 0.9792, 0.9861, 0.9641], ["O", 0.4763, 0.5676, 0.9058], ["Zr", 0.7105, 0.4445, 0.7203], ["O", 0.9357, 0.5966, 0.7322], ["P", 0.4032, 0.2257, 0.9294], ["O", 0.8482, 0.8717, 0.7992], ["O", 0.5074, 0.5067, 0.635], ["O", 0.051, 0.1436, 0.8506], ["O", 0.5204, 0.7538, 0.6787], ["O", 0.6861, 0.8359, 0.6348], ["N", 0.6119, 0.4878, 0.8621], ["O", 0.2984, 0.0214, 0.8067], ["O", 0.17, 0.3631, 0.965], ["O", 0.9842, 0.2423, 0.9263], ["O", 0.2048, 0.752, 0.7368], ["Zr", 0.0556, 0.7248, 0.8712], ["O", 0.5583, 0.6933, 0.7873], ["O", 0.1607, 0.3162, 0.637], ["O", 0.165, 0.8914, 0.9054], ["O", 0.699, 0.269, 0.7405], ["O", 0.0655, 0.8412, 0.7793], ["O", 0.3242, 0.1746, 0.8495], ["O", 0.8411, 0.6618, 0.965], ["Zr", 0.1468, 0.3177, 0.8228], ["O", 0.4817, 0.002, 0.9657], ["N", 0.6073, 0.0823, 0.6983], ["N", 0.8166, 0.6354, 0.6389], ["O", 0.2128, 0.6854, 0.8685], ["Zr", 0.1176, 0.9579, 0.6683], ["Zr", 0.3312, 0.8935, 0.9335], ["O", 0.7344, 0.7635, 0.9217], ["O", 0.9644, 0.4963, 0.6362], ["O", 0.5138, 0.0124, 0.6399], ["Zr", 0.5109, 0.5614, 0.8281], ["Zr", 0.7287, 0.4299, 0.8356], ["O", 0.7952, 0.9217, 0.6923], ["O", 0.9993, 0.9868, 0.6364], ["O", 0.3434, 0.1849, 0.9624], ["O", 0.2806, 0.2241, 0.9119], ["Zr", 0.6363, 0.6639, 0.6605], ["O", 0.1132, 0.5562, 0.7003], ["O", 0.8108, 0.1377, 0.639], ["O", 0.0234, 0.4045, 0.8101], ["O", 0.5377, 0.3277, 0.6951], ["O", 0.1434, 0.1618, 0.6816], ["O", 0.8308, 0.4769, 0.6812], ["O", 0.6701, 0.5328, 0.7526], ["O", 0.9797, 0.9846, 0.9082], ["Zr", 0.517, 0.7038, 0.9399], ["O", 0.326, 0.4676, 0.7986], ["O", 0.688, 0.35, 0.6366], ["O", 0.6838, 0.0326, 0.7492], ["O", 0.4499, 0.0299, 0.8496], ["P", 0.7984, 0.3224, 0.9554], ["O", 0.0739, 0.9031, 0.8503], ["Zr", 0.3119, 0.5937, 0.6851], ["Zr", 0.3423, 0.6136, 0.8798], ["P", 0.6093, 0.1057, 0.7334], ["O", 0.8008, 0.1744, 0.9665], ["O", 0.1573, 0.8395, 0.6386], ["Zr", 0.6623, 0.552, 0.9033], ["O", 0.7059, 0.0141, 0.8199], ["O", 0.7466, 0.2684, 0.8567], ["O", 0.1836, 0.6675, 0.7962], ["O", 0.4982, 0.5387, 0.9659], ["O", 0.8974, 0.6513, 0.9043], ["O", 0.3053, 0.6391, 0.6398], ["O", 0.5415, 0.3701, 0.9301], ["P", 0.8315, 0.8244, 0.7111], ["Zr", 0.1447, 0.0776, 0.8799], ["N", 0.9776, 0.4454, 0.9611], ["Zr", 0.8302, 0.6829, 0.7761], ["Zr", 0.4768, 0.1516, 0.6725], ["N", 0.155, 0.8331, 0.9618], ["O", 0.9855, 0.8589, 0.7038]]}, "structure_after_r2scan": {"lattice_angstrom": [[9.228, 5.328, 0.0], [-9.228, 5.328, 0.0], [0.0, 0.0, 45.571]], "sites_fractional": [["Si", 0.9958, 0.4991, 0.5998], ["Si", 0.1628, 0.8325, 0.6027], ["Si", 0.9964, 0.9948, 0.601], ["Si", 0.1637, 0.3284, 0.6003], ["Si", 0.3253, 0.6587, 0.6041], ["Si", 0.3291, 0.1706, 0.6029], ["Si", 0.4991, 0.4995, 0.599], ["Si", 0.6676, 0.8319, 0.5987], ["Si", 0.4987, 0.999, 0.6029], ["Si", 0.6668, 0.3323, 0.599], ["Si", 0.8307, 0.6629, 0.6004], ["Si", 0.8284, 0.1594, 0.6029], ["C", 0.1645, 0.6659, 0.5885], ["C", 0.3323, 0.0018, 0.5897], ["C", 0.1634, 0.1636, 0.587], ["C", 0.3297, 0.4969, 0.5875], ["C", 0.4955, 0.8298, 0.5892], ["C", 0.4987, 0.3312, 0.5875], ["C", 0.6661, 0.6653, 0.5861], ["C", 0.8329, 0.9994, 0.5867], ["C", 0.6647, 0.164, 0.5879], ["C", 0.831, 0.4979, 0.5856], ["C", 0.9972, 0.8294, 0.5872], ["C", 0.9965, 0.3303, 0.589], ["Si", 0.1665, 0.6669, 0.5467], ["Si", 0.3332, 0.0007, 0.5471], ["Si", 0.1664, 0.1658, 0.546], ["Si", 0.3325, 0.4998, 0.5462], ["Si", 0.4983, 0.8324, 0.5469], ["Si", 0.4993, 0.3322, 0.5459], ["Si", 0.6672, 0.6667, 0.5453], ["Si", 0.8337, 0.0004, 0.5459], ["Si", 0.6663, 0.1657, 0.5463], ["Si", 0.8331, 0.5001, 0.5451], ["Si", 0.9994, 0.8323, 0.5462], ["Si", 0.999, 0.3322, 0.5465], ["C", 0.1667, 0.5, 0.5324], ["C", 0.3333, 0.8333, 0.5324], ["C", 0.1667, 1.0, 0.5324], ["C", 0.3333, 0.3333, 0.5324], ["C", 0.5, 0.6667, 0.5324], ["C", 0.5, 0.1667, 0.5324], ["C", 0.6667, 0.5, 0.5324], ["C", 0.8333, 0.8333, 0.5324], ["C", 0.6667, 1.0, 0.5324], ["C", 0.8333, 0.3333, 0.5324], ["C", 0.0, 0.6667, 0.5324], ["C", 0.0, 0.1667, 0.5324], ["Si", 0.1667, 0.5, 0.4909], ["Si", 0.3333, 0.8333, 0.4909], ["Si", 0.1667, 1.0, 0.4909], ["Si", 0.3333, 0.3333, 0.4909], ["Si", 0.5, 0.6667, 0.4909], ["Si", 0.5, 0.1667, 0.4909], ["Si", 0.6667, 0.5, 0.4909], ["Si", 0.8333, 0.8333, 0.4909], ["Si", 0.6667, 1.0, 0.4909], ["Si", 0.8333, 0.3333, 0.4909], ["Si", 0.0, 0.6667, 0.4909], ["Si", 0.0, 0.1667, 0.4909], ["C", 0.1667, 0.6667, 0.477], ["C", 0.3333, 0.0, 0.477], ["C", 0.1667, 0.1667, 0.477], ["C", 0.3333, 0.5, 0.477], ["C", 0.5, 0.8333, 0.477], ["C", 0.5, 0.3333, 0.477], ["C", 0.6667, 0.6667, 0.477], ["C", 0.8333, 0.0, 0.477], ["C", 0.6667, 0.1667, 0.477], ["C", 0.8333, 0.5, 0.477], ["C", 0.0, 0.8333, 0.477], ["C", 0.0, 0.3333, 0.477], ["Si", 0.1667, 0.6667, 0.4356], ["Si", 0.3333, 0.0, 0.4356], ["Si", 0.1667, 0.1667, 0.4356], ["Si", 0.3333, 0.5, 0.4356], ["Si", 0.5, 0.8333, 0.4356], ["Si", 0.5, 0.3333, 0.4356], ["Si", 0.6667, 0.6667, 0.4356], ["Si", 0.8333, 0.0, 0.4356], ["Si", 0.6667, 0.1667, 0.4356], ["Si", 0.8333, 0.5, 0.4356], ["Si", 0.0, 0.8333, 0.4356], ["Si", 0.0, 0.3333, 0.4356], ["C", 1.0, 0.5, 0.4219], ["C", 0.1667, 0.8333, 0.4219], ["C", 0.0, 0.0, 0.4219], ["C", 0.1667, 0.3333, 0.4219], ["C", 0.3333, 0.6667, 0.4219], ["C", 0.3333, 0.1667, 0.4219], ["C", 0.5, 0.5, 0.4219], ["C", 0.6667, 0.8333, 0.4219], ["C", 0.5, 1.0, 0.4219], ["C", 0.6667, 0.3333, 0.4219], ["C", 0.8333, 0.6667, 0.4219], ["C", 0.8333, 0.1667, 0.4219], ["Si", 1.0, 0.5, 0.3803], ["Si", 0.1667, 0.8333, 0.3803], ["Si", 0.0, 0.0, 0.3803], ["Si", 0.1667, 0.3333, 0.3803], ["Si", 0.3333, 0.6667, 0.3803], ["Si", 0.3333, 0.1667, 0.3803], ["Si", 0.5, 0.5, 0.3803], ["Si", 0.6667, 0.8333, 0.3803], ["Si", 0.5, 1.0, 0.3803], ["Si", 0.6667, 0.3333, 0.3803], ["Si", 0.8333, 0.6667, 0.3803], ["Si", 0.8333, 0.1667, 0.3803], ["C", 0.1667, 0.6667, 0.3665], ["C", 0.3333, 0.0, 0.3665], ["C", 0.1667, 0.1667, 0.3665], ["C", 0.3333, 0.5, 0.3665], ["C", 0.5, 0.8333, 0.3665], ["C", 0.5, 0.3333, 0.3665], ["C", 0.6667, 0.6667, 0.3665], ["C", 0.8333, 0.0, 0.3665], ["C", 0.6667, 0.1667, 0.3665], ["C", 0.8333, 0.5, 0.3665], ["C", 0.0, 0.8333, 0.3665], ["C", 0.0, 0.3333, 0.3665], ["H", 0.1667, 0.6667, 0.343], ["H", 0.3333, 0.0, 0.343], ["H", 0.1667, 0.1667, 0.343], ["H", 0.3333, 0.5, 0.343], ["H", 0.5, 0.8333, 0.343], ["H", 0.5, 0.3333, 0.343], ["H", 0.6667, 0.6667, 0.343], ["H", 0.8333, 0.0, 0.343], ["H", 0.6667, 0.1667, 0.343], ["H", 0.8333, 0.5, 0.343], ["H", 0.0, 0.8333, 0.343], ["H", 0.0, 0.3333, 0.343], ["Si", 0.0059, 0.4986, 0.9994], ["Si", 0.1641, 0.8335, 0.999], ["Si", 0.9999, 1.0, 0.9997], ["Si", 0.1684, 0.3366, 0.0014], ["Si", 0.336, 0.673, 0.0007], ["Si", 0.3363, 0.1679, 0.9991], ["Si", 0.5012, 0.5063, 0.9997], ["Si", 0.6719, 0.8377, 0.0003], ["Si", 0.4974, 0.9992, 0.0002], ["Si", 0.6792, 0.3361, 0.0001], ["Si", 0.8366, 0.6663, 0.0002], ["Si", 0.8295, 0.1662, 0.002], ["C", 0.167, 0.6671, 0.0134], ["C", 0.3323, 0.0013, 0.0137], ["C", 0.1696, 0.1688, 0.0126], ["C", 0.3336, 0.5027, 0.0143], ["C", 0.5043, 0.8365, 0.0143], ["C", 0.506, 0.337, 0.0111], ["C", 0.6703, 0.6692, 0.0136], ["C", 0.8361, 0.0038, 0.014], ["C", 0.6646, 0.1656, 0.0147], ["C", 0.8406, 0.5018, 0.0139], ["C", 0.0, 0.8349, 0.0142], ["C", 0.9999, 0.3317, 0.0145], ["Si", 0.1659, 0.6662, 0.055], ["Si", 0.3326, 0.0, 0.0549], ["Si", 0.1671, 0.1665, 0.0548], ["Si", 0.3334, 0.5008, 0.0554], ["Si", 0.5009, 0.8338, 0.0553], ["Si", 0.5016, 0.3338, 0.0544], ["Si", 0.6673, 0.6676, 0.055], ["Si", 0.8336, 0.0006, 0.0555], ["Si", 0.6656, 0.1663, 0.0557], ["Si", 0.835, 0.5003, 0.0553], ["Si", 0.0001, 0.8337, 0.0551], ["Si", 0.0, 0.3332, 0.0556], ["C", 0.1667, 0.5, 0.0689], ["C", 0.3333, 0.8333, 0.0689], ["C", 0.1667, 1.0, 0.0689], ["C", 0.3333, 0.3333, 0.0689], ["C", 0.5, 0.6667, 0.0689], ["C", 0.5, 0.1667, 0.0689], ["C", 0.6667, 0.5, 0.0689], ["C", 0.8333, 0.8333, 0.0689], ["C", 0.6667, 1.0, 0.0689], ["C", 0.8333, 0.3333, 0.0689], ["C", 0.0, 0.6667, 0.0689], ["C", 0.0, 0.1667, 0.0689], ["Si", 0.1667, 0.5, 0.1105], ["Si", 0.3333, 0.8333, 0.1105], ["Si", 0.1667, 1.0, 0.1105], ["Si", 0.3333, 0.3333, 0.1105], ["Si", 0.5, 0.6667, 0.1105], ["Si", 0.5, 0.1667, 0.1105], ["Si", 0.6667, 0.5, 0.1105], ["Si", 0.8333, 0.8333, 0.1105], ["Si", 0.6667, 1.0, 0.1105], ["Si", 0.8333, 0.3333, 0.1105], ["Si", 0.0, 0.6667, 0.1105], ["Si", 0.0, 0.1667, 0.1105], ["C", 0.1667, 0.6667, 0.1243], ["C", 0.3333, 0.0, 0.1243], ["C", 0.1667, 0.1667, 0.1243], ["C", 0.3333, 0.5, 0.1243], ["C", 0.5, 0.8333, 0.1243], ["C", 0.5, 0.3333, 0.1243], ["C", 0.6667, 0.6667, 0.1243], ["C", 0.8333, 0.0, 0.1243], ["C", 0.6667, 0.1667, 0.1243], ["C", 0.8333, 0.5, 0.1243], ["C", 0.0, 0.8333, 0.1243], ["C", 0.0, 0.3333, 0.1243], ["Si", 0.1667, 0.6667, 0.1658], ["Si", 0.3333, 0.0, 0.1658], ["Si", 0.1667, 0.1667, 0.1658], ["Si", 0.3333, 0.5, 0.1658], ["Si", 0.5, 0.8333, 0.1658], ["Si", 0.5, 0.3333, 0.1658], ["Si", 0.6667, 0.6667, 0.1658], ["Si", 0.8333, 0.0, 0.1658], ["Si", 0.6667, 0.1667, 0.1658], ["Si", 0.8333, 0.5, 0.1658], ["Si", 0.0, 0.8333, 0.1658], ["Si", 0.0, 0.3333, 0.1658], ["C", 1.0, 0.5, 0.1795], ["C", 0.1667, 0.8333, 0.1795], ["C", 0.0, 0.0, 0.1795], ["C", 0.1667, 0.3333, 0.1795], ["C", 0.3333, 0.6667, 0.1795], ["C", 0.3333, 0.1667, 0.1795], ["C", 0.5, 0.5, 0.1795], ["C", 0.6667, 0.8333, 0.1795], ["C", 0.5, 1.0, 0.1795], ["C", 0.6667, 0.3333, 0.1795], ["C", 0.8333, 0.6667, 0.1795], ["C", 0.8333, 0.1667, 0.1795], ["Si", 1.0, 0.5, 0.221], ["Si", 0.1667, 0.8333, 0.221], ["Si", 0.0, 0.0, 0.221], ["Si", 0.1667, 0.3333, 0.221], ["Si", 0.3333, 0.6667, 0.221], ["Si", 0.3333, 0.1667, 0.221], ["Si", 0.5, 0.5, 0.221], ["Si", 0.6667, 0.8333, 0.221], ["Si", 0.5, 1.0, 0.221], ["Si", 0.6667, 0.3333, 0.221], ["Si", 0.8333, 0.6667, 0.221], ["Si", 0.8333, 0.1667, 0.221], ["C", 0.1667, 0.6667, 0.2348], ["C", 0.3333, 0.0, 0.2348], ["C", 0.1667, 0.1667, 0.2348], ["C", 0.3333, 0.5, 0.2348], ["C", 0.5, 0.8333, 0.2348], ["C", 0.5, 0.3333, 0.2348], ["C", 0.6667, 0.6667, 0.2348], ["C", 0.8333, 0.0, 0.2348], ["C", 0.6667, 0.1667, 0.2348], ["C", 0.8333, 0.5, 0.2348], ["C", 0.0, 0.8333, 0.2348], ["C", 0.0, 0.3333, 0.2348], ["H", 0.1667, 0.6667, 0.2583], ["H", 0.3333, 0.0, 0.2583], ["H", 0.1667, 0.1667, 0.2583], ["H", 0.3333, 0.5, 0.2583], ["H", 0.5, 0.8333, 0.2583], ["H", 0.5, 0.3333, 0.2583], ["H", 0.6667, 0.6667, 0.2583], ["H", 0.8333, 0.0, 0.2583], ["H", 0.6667, 0.1667, 0.2583], ["H", 0.8333, 0.5, 0.2583], ["H", 0.0, 0.8333, 0.2583], ["H", 0.0, 0.3333, 0.2583], ["O", 0.3397, 0.6929, 0.9653], ["O", 0.8101, 0.8251, 0.7433], ["Zr", 0.6595, 0.0339, 0.8551], ["P", 0.8278, 0.4957, 0.6489], ["O", 0.448, 0.8229, 0.7767], ["N", 0.0829, 0.4756, 0.7557], ["Zr", 0.2928, 0.8754, 0.7706], ["O", 0.3701, 0.5911, 0.7263], ["Zr", 0.98, 0.8175, 0.9374], ["P", 0.0776, 0.5819, 0.7308], ["P", 0.092, 0.3931, 0.9404], ["O", 0.4193, 0.7799, 0.9105], ["Zr", 0.0621, 0.9627, 0.8094], ["O", 0.7263, 0.6546, 0.7003], ["O", 0.3062, 0.4308, 0.8536], ["N", 0.6724, 0.8638, 0.9612], ["O", 0.76, 0.3298, 0.9239], ["O", 0.9073, 0.5286, 0.8539], ["O", 0.7211, 0.0093, 0.896], ["O", 0.1366, 0.1559, 0.7935], ["O", 0.9108, 0.5178, 0.7926], ["Zr", 0.8371, 0.0331, 0.9296], ["O", 0.7081, 0.5634, 0.8096], ["O", 0.5293, 0.2244, 0.8154], ["P", 0.2449, 0.2706, 0.6593], ["P", 0.0494, 0.5084, 0.7887], ["P", 0.4076, 0.0964, 0.8312], ["O", 0.4135, 0.0863, 0.9184], ["O", 0.5131, 0.7087, 0.8475], ["O", 0.2075, 0.5056, 0.921], ["O", 0.2983, 0.0061, 0.689], ["N", 0.3228, 0.1906, 0.6415], ["O", 0.4554, 0.0368, 0.7457], ["Zr", 0.3544, 0.6041, 0.7685], ["Zr", 0.6838, 0.8888, 0.7806], ["Zr", 0.6693, 0.9805, 0.6667], ["O", 0.3336, 0.4141, 0.6767], ["O", 0.9822, 0.99, 0.9641], ["O", 0.5178, 0.5875, 0.9024], ["Zr", 0.7084, 0.4334, 0.7198], ["O", 0.9348, 0.5846, 0.7335], ["P", 0.3847, 0.2035, 0.93], ["O", 0.8536, 0.8528, 0.7978], ["O", 0.5074, 0.5059, 0.6345], ["O", 0.056, 0.1196, 0.8491], ["O", 0.5167, 0.7495, 0.6783], ["O", 0.6832, 0.8293, 0.6346], ["N", 0.6019, 0.4507, 0.8593], ["O", 0.2957, 0.9978, 0.8072], ["O", 0.1654, 0.3492, 0.965], ["O", 0.9927, 0.2577, 0.9231], ["O", 0.206, 0.7385, 0.7362], ["Zr", 0.0448, 0.7013, 0.8731], ["O", 0.5633, 0.6741, 0.7856], ["O", 0.1603, 0.3129, 0.6367], ["O", 0.1535, 0.8692, 0.9057], ["O", 0.698, 0.2585, 0.74], ["O", 0.0702, 0.8252, 0.7785], ["O", 0.3236, 0.1394, 0.8521], ["O", 0.8415, 0.6556, 0.965], ["Zr", 0.1557, 0.3003, 0.8228], ["O", 0.4871, 0.9962, 0.9649], ["N", 0.606, 0.0772, 0.6973], ["N", 0.8143, 0.6332, 0.6386], ["O", 0.2053, 0.6638, 0.8671], ["Zr", 0.1158, 0.9556, 0.6677], ["Zr", 0.33, 0.8791, 0.9351], ["O", 0.7299, 0.8013, 0.9396], ["O", 0.9643, 0.4966, 0.6359], ["O", 0.5125, 0.0093, 0.6394], ["Zr", 0.5171, 0.5472, 0.8264], ["Zr", 0.7305, 0.404, 0.8326], ["O", 0.7924, 0.9101, 0.6914], ["O", 0.9972, 0.9848, 0.6361], ["O", 0.333, 0.1698, 0.9628], ["O", 0.2617, 0.201, 0.9124], ["Zr", 0.6331, 0.6583, 0.661], ["O", 0.1066, 0.5424, 0.7001], ["O", 0.8084, 0.1339, 0.6384], ["O", 0.0346, 0.3884, 0.8095], ["O", 0.5375, 0.3246, 0.6941], ["O", 0.1435, 0.1599, 0.6812], ["O", 0.8308, 0.4749, 0.681], ["O", 0.6735, 0.524, 0.7522], ["O", 0.9672, 0.9713, 0.9078], ["Zr", 0.4977, 0.682, 0.9391], ["O", 0.3339, 0.4472, 0.7979], ["O", 0.6892, 0.3489, 0.6362], ["O", 0.6871, 0.0216, 0.747], ["O", 0.4551, 0.0001, 0.8474], ["P", 0.8041, 0.3312, 0.9547], ["O", 0.0631, 0.8711, 0.8501], ["Zr", 0.3082, 0.5889, 0.6843], ["Zr", 0.3511, 0.6127, 0.8769], ["P", 0.6099, 0.0952, 0.7327], ["O", 0.8063, 0.1774, 0.9648], ["O", 0.1573, 0.8392, 0.6381], ["Zr", 0.6541, 0.506, 0.8998], ["O", 0.7151, 0.9953, 0.8162], ["O", 0.745, 0.2341, 0.851], ["O", 0.1933, 0.6529, 0.7957], ["O", 0.4928, 0.5287, 0.9651], ["O", 0.8737, 0.6597, 0.9044], ["O", 0.3028, 0.6344, 0.6392], ["O", 0.5217, 0.3485, 0.9291], ["P", 0.8308, 0.8156, 0.7106], ["Zr", 0.1379, 0.049, 0.8802], ["N", 0.9861, 0.4491, 0.9601], ["Zr", 0.8384, 0.6687, 0.7755], ["Zr", 0.4753, 0.1459, 0.6721], ["N", 0.1555, 0.831, 0.962], ["O", 0.9837, 0.8497, 0.7029]]}, "definitions": "The barrier for holes is the channel's valence edge less the insulator's, and that for electrons is the insulator's conduction edge less the channel's. By our own rule, the glass's valence edge passes over one filled level for every 20 anions, which in oxides usually puts it 0.2 to 0.7 eV under the highest, and with nitrogen can put it further. Its conduction edge passes over up to as many empty levels that are spread over fewer than ten atoms.", "run_times": ["r²SCAN and HSE06 on the channel's crystal (8 atoms): 8 s on 16 vCPUs (Intel Xeon).", "melt, quench and vibrations of the glass with PET-MAD, 6 runs (101 atoms): 895 to 1,616 s each on 4 vCPUs (AMD EPYC, Intel Xeon).", "r²SCAN relaxation of the glass in the DFT code, 6 runs (101 atoms): 253 to 1,035 s each on 16 vCPUs (Intel Xeon).", "levels of the glass in the DFT code, once with HSE06 and twice with dielectric-dependent PBE0, 6 runs (101 atoms): 325 to 473 s each on 16 vCPUs (Intel Xeon).", "melt and quench of the insulator on the channel with PET-MAD, 10 runs (280 atoms): 1,413 to 1,715 s each on 16 vCPUs (AMD EPYC).", "r²SCAN relaxation of the stack in the DFT code, 10 runs (376 atoms): 266 to 658 s each on 16 vCPUs (Intel Xeon)."]}